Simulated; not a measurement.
{"formula": "DyMn2O5", "space_group": "Pbam", "property": "Bader charges", "method": {"name": "r²SCAN+U (U = 1.7 eV on Mn), with Bader's analysis of the density", "program": "our DFT code", "known_error": "In our tests on ten compounds of lanthanides with 4f in the core, our DFT code's charge on the lanthanide was 0.03 to 0.08 e higher than VASP's, and no other element's differed by more."}, "notes": ["Sites are numbered by element in the order of the structure's list, and are given only where an element's atoms differ by 0.05 e or more.", "A Bader charge is not an oxidation state: in a salt it's usually smaller, and in an alloy it also counts how the atoms share the space.", "Our own script averages the atoms' charges, and gives any maximum of the density on a bond between two like atoms of a non-metal or metalloid to those atoms.", "The remaining notes are on the crystal's structure and ground state.", "Dy is calculated as trivalent, with its 4f electrons held in the core, so their moment and levels are left out. Its PAW file is pslibrary's, regenerated with an added f projector that was set by agreement with VASP.", "In our tests on oxides, the gap in r²SCAN with a U missed measured ones by 0.5 eV on average, and was about as often too wide as too narrow.", "r²SCAN+U can choose the wrong magnetic order, or give one to a crystal that really has none."], "structure": {"cell": {"a": 7.243, "b": 8.485, "c": 5.684}, "sites": [["Dy", "4g", 0.1369, 0.3287, 0], ["Mn", "4e", 0, 0, 0.2546], ["Mn", "4h", 0.0869, 0.6509, 0.5], ["O", "4f", 0, 0.5, 0.271], ["O", "4g", 0.163, 0.056, 0], ["O", "4h", 0.1513, 0.0676, 0.5], ["O", "8i", 0.1055, 0.7939, 0.2423]], "relaxed_in": "r²SCAN+U (U = 1.7 eV on Mn)", "starting_structure": "a calculated one from the Materials Project"}, "values": {"mean_charges_e": {"Dy": 2.24, "Mn": 1.91, "O": -1.21}, "charges_of_unlike_sites_e": {"Mn1": 2.0, "Mn2": 1.82, "O1": -1.27, "O2": -1.2, "O3": -1.13, "O4": -1.23}, "mean_basin_volumes_Å3": {"Dy": 12.9, "Mn": 7.7, "O": 11.8}}, "ground_state": {"method": "r²SCAN+U", "program": "our DFT code", "energy_above_hull_meV_per_atom": 0, "magnetic_order_without_4f_moments": "antiferromagnetic"}, "run_times": {"this_property": ["Our DFT code, r²SCAN+U single point with Bader charges (64 atoms, 64 k-points, spin-polarised): 6.8 min on 16 vCPUs (AMD EPYC)."]}}